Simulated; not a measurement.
{"step": "SiF2I2* → SiFI2* + F*", "face": "ZrSi₂(021)", "about": "Part of a network of reactions for the thermal atomic layer deposition of ZrSi2 on itself. The slab was cut from the crystal at rev-vdW-DF2's lattice (a = 3.698, b = 14.789, c = 3.674 Å), and is 8.9 Å thick, with its lowest 56% of atoms held and Si outermost. In rev-vdW-DF2 it had the lowest surface energy, by only 2.8%, of 36 endings of 9 low-index faces that aren't polar, each in its smallest cell, at chemical potentials midway between those of the film's equilibria with its two neighbouring solids. In rev-vdW-DF2's tests of this slab with Cl, CO and an adatom, a finer k-mesh than the energies' moved an energy of adsorption by up to 0.02 eV (1.3%), a wider cell (where the site was the same) by 0.03 eV (2.3%), and more held layers by 0.10 eV (7.1%), where the percentages are of those energies' mean size. By rev-vdW-DF2's static energies this ending would take up more Si even at the film's Si-poor limit, so a lone fragment here binds to a face that would probably be partly covered.", "method": "Plane-wave PAW DFT in our DFT code. rev-vdW-DF2 made the structures and vibrations, from starts that learned potentials proposed, and r²SCAN+rVV10, optB88-vdW and RPBE are single points on those structures. optB88-vdW is close kin to rev-vdW-DF2, so their agreement shows little, and RPBE has no dispersion, so it binds large fragments too weakly. A star marks what is adsorbed. Each fragment is alone in its cell on a clean face, where a film that grows is crowded and rough. Energies are electronic, with no zero-point energy unless they say so. The slab is Zr18Si36, with its lowest 30 atoms held, in a cell of 0.92 nm² by 27.5 Å, with a dipole correction. Its k-mesh is 2×2 shifted for structures and 3×3 for energies, which are extrapolated from a Gaussian smearing of 0.2 eV. Each energy had a search for lower electronic states. rev-vdW-DF2's also tested for a magnet, and the other methods have spin only where it found one. Reactants and products are each at their lowest found, and apart, from runs that aren't among those timed here. For a metal complex that any cycle doses, a whole silane, H2, O2, O3 and N2O, that is only among the forms in which it lands from the gas.", "search": "The learned potential PET-MAD began 36 scans and 80 guesses with the bonds half made, and refined the lowest.", "known_errors": ["Against 9 binding energies of H, O and small molecules on Ru, Rh and Ir, derived from measurements, the mean absolute error was 0.33 eV (29% of the mean size) in rev-vdW-DF2, 0.49 (43%) in r²SCAN+rVV10, 0.33 (29%) in optB88-vdW and 0.29 (25%) in RPBE. In rev-vdW-DF2, all of them were too strong. RPBE's error is mostly that of NH₃ and two alkanes, which it binds too weakly or not at all. In rev-vdW-DF2, 7 differences between them of over 0.2 eV (0.61 on average) were 25% off, and 100% had the right sign. So rev-vdW-DF2 missed our pass mark (0.2 eV and 25%, with differences under 50% off and 85% right in sign). Trends between faces are barely tested. No measured case had a halogen, a precursor or a large ligand, or was on Mo or a compound.", "A random 162 steps were searched again on PET-MAD alone, about three times as hard and from another seed. In rev-vdW-DF2 its top was over 0.1 eV lower (about 14% of a typical barrier) in 24, and that much higher in 11. Only 10 of the lower ones were converged saddles that lead to the products, and those were at most 0.5 eV lower.", "As a test of the program alone, VASP made r²SCAN+rVV10 single points on the same structures for 1099 steps of smaller fragments without spin. Its barriers differed from our DFT code's by a mean 0.004 eV (0.6% of their mean size), and by at most 0.03."], "outcome": "Its barrier is unknown, which doesn't show that the step is slow. The search with the potential found no path from these reactants to these products.", "reaction_energy_eV": {"rev-vdW-DF2": -0.94, "r²SCAN+rVV10": -1.07, "optB88-vdW": -0.89, "RPBE": -0.58, "range": "0.49 eV, 56% of their mean size (0.18 eV without RPBE)", "signs": "agree"}, "notes": ["SiF2I2* is taken as it lands from the gas, with no full bond from its Si to the slab. A form with one may be much lower, and may be the one in which it lands on another face."], "run_times": ["a search for a fragment's poses with the learned potential PET-MAD (59 atoms): 301 s on 16 vCPUs (AMD EPYC).", "a search for a step's saddles with the learned potential PET-MAD (59 atoms): 2,129 s on 16 vCPUs (AMD EPYC)."]}